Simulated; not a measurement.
{"formula": "In10GaSn4", "space_group": "I4/m", "property": "orbital make-up of the electronic states", "method": {"name": "r²SCAN, with Löwdin's projections of the states", "program": "our DFT code", "known_error": "In our tests on 61 crystals, our DFT code and VASP agreed within 0.05 eV on a centre and 1 point on a share nine times in ten, but another choice of orbitals often changes a share by 10 to 60% of itself, and typically moves a centre by 0.1 eV, or by 0.3 for an early metal's d and 0.7 for a metal's p."}, "notes": ["Our DFT code projects the states on free atoms' orbitals, made orthogonal by Löwdin's method, and our own script averages over energy, so counts and shares are approximate.", "A shell's centre is the mean energy of the middle 80% of its filled states, over all its element's atoms, and its marks are the means around their 10% and 90% points. Its count includes its share of the bonds, so a formally empty shell has one too.", "Energies are from the Fermi level, and states are counted down to −17 eV. A shell may have gaps between its marks, so its centre is a mean and needn't be a level. Weight in a distant band can pull a mark far out, and the centre too.", "Densities of states are of both spins, and are converged to about 5%, except beside narrow peaks and in dips. Those at the Fermi level are averaged over about 0.1 eV, so beside a steep edge they take in its tail.", "The rest of the states lies in shells that aren't named, such as most elements' outer s, or in no orbital, as between the atoms.", "These states are calculated without spin–orbit coupling, which would split In 5p and Sn 5p.", "The remaining notes are on the crystal's structure and ground state.", "r²SCAN puts grey tin, the reference for Sn, about 0.1 eV per atom too far below white tin, the metal (against the real difference in Mehl et al., arXiv:2010.07168). So a metal's formation energy can be about 0.1 eV too high for each Sn atom, as our fit to measured intermetallics also finds, with a wide scatter. That changes its energy above the hull only where elemental Sn is a competing phase."], "values": {"filled_shells": {"In 5s": {"electrons_per_atom": 1.3, "centre_eV": -4.57, "lower_mark_eV": -8.6, "upper_mark_eV": -0.8}, "In 5p": {"electrons_per_atom": 1.6, "centre_eV": -3.59, "lower_mark_eV": -8.5, "upper_mark_eV": -0.6}, "Ga 4s": {"electrons_per_atom": 1.2, "centre_eV": -6.16, "lower_mark_eV": -9.1, "upper_mark_eV": -1.9}, "Ga 4p": {"electrons_per_atom": 2.2, "centre_eV": -3.53, "lower_mark_eV": -7.0, "upper_mark_eV": -0.6}, "Sn 5s": {"electrons_per_atom": 1.4, "centre_eV": -7.23, "lower_mark_eV": -9.5, "upper_mark_eV": -2.5}, "Sn 5p": {"electrons_per_atom": 2.7, "centre_eV": -3.17, "lower_mark_eV": -6.5, "upper_mark_eV": -0.6}}, "states_at_the_fermi_level_per_eV_per_atom": 0.26, "mean_states_per_eV_per_atom_in_ranges_from_the_fermi_level": {"−1.5 to 0 eV": 0.45, "−0.3 to 0 eV": 0.39, "0 to 0.3 eV": 0.22, "0 to 1.5 eV": 0.47}, "shares_at_the_fermi_level_percent": {"In 5p": 42, "In 5s": 27, "Sn 5p": 18, "Sn 5s": 5, "Ga 4p": 4, "Ga 4s": 1, "the rest": 3}, "states_at_the_fermi_level_per_eV_per_atom_of_its_element": {"In 5s": 0.1, "In 5p": 0.16, "Ga 4s": 0.056, "Ga 4p": 0.15, "Sn 5s": 0.052, "Sn 5p": 0.17}}, "structure": {"cell": {"a": 11.112, "c": 7.201}, "sites": [["In", "4d", 0, 0.5, 0.25], ["In", "16i", 0.0964, 0.1922, 0.2387], ["Ga", "2a", 0, 0, 0], ["Sn", "8h", 0.2024, 0.3993, 0]], "relaxed_in": "r²SCAN", "starting_structure": "a calculated one from the Alexandria database"}, "ground_state": {"method": "r²SCAN", "program": "our DFT code", "energy_above_hull_meV_per_atom": 61, "magnetic_order": "none"}, "notes_on_the_results": {"notes": ["Within 1.5 eV of the Fermi level the density of states, per eV and atom and averaged over about 0.1 eV, is highest (0.69) at +0.90 eV. Within 1.5 eV of the Fermi level it is lowest (0.21) at +0.25 eV."]}, "run_times": {"this_property": ["Our DFT code, r²SCAN single point with density of states (15 atoms, 6×6×6 k-mesh, 11×11×11 k-mesh for the density of states): 2.2 min on 16 vCPUs (Intel Xeon)."]}}